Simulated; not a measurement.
{"material": "Ce(001) on TiB(210) (FeB structure)", "family": "metal films on borides", "design": {"metal": "Ce(001)", "substrate": "TiB(210)"}, "interface": "Ce(001) on TiB(210) (FeB structure)", "metal_structure": "fcc", "model": "A clean film on a clean face, at 0 K. It is strained to a common cell with at least six of its atoms to a layer, and never to a smaller one or a multiple of that, even where the two lattices match, so it usually meets the face at many different sites. The work of adhesion is the work to part them, or twice the metal's surface energy if that is less. The contact angle follows from it by the Young–Dupré equation.", "method": "r²SCAN+rVV10 with PAW at 450 eV, in the DFT code. The learned potential PET-MAD searched for the face's reconstruction and the film's placing, and DFT relaxed the lowest that it found, with the ceramic's lower half held and the film's outer layers rigid. There is no dipole correction. Each material's crystal and surface energy, and an insulator's band edges, were calculated once beforehand, and aren't among this design's timed runs.", "check_against_measurements": {"summary": "The work of adhesion was compared with published wetting, mostly read at second hand (Samsonov 1973, Passerone 2006 and 2007, and others). Nearly all is of liquid drops, whose works were divided by 0.78, the median ratio of the liquids' measured tensions to the calculated surface energies. On 18 pairs, changes were 1.21 J/m² off, against 1.36 for predicting none. All 18 were calculated to wet fully, though 13 were measured at over 90°, perhaps on oxidised faces. Each value is then twice the metal's surface energy, whatever the substrate. With one disputed pair, Cu on TiB₂, the method is no better than predicting no change. The height is unchecked. Those pairs are all on TiB₂, ZrB₂ and HfB₂, so the other borides are unchecked, as are films of Sb, Bi and compounds.", "properties": {"work of adhesion": {"bar": "missed, with an error in a change of 1.21 J/m² where at most 0.45 was allowed, and 55% of signs right where 80% were needed", "least_change_taken_as_resolved": "1.3 J/m²"}}}, "caution": "Some of these results are doubtful; see the notes after them.", "work_of_adhesion_J_per_m2": 2.92, "work_to_part_J_per_m2": 3.11, "work_to_part_before_sides_relax_J_per_m2": 3.37, "work_to_part_by_PET_MAD_J_per_m2": 2.71, "given_back_as_sides_relax_J_per_m2": {"film": 0.22, "ceramic": 0.04}, "contact_angle_degrees": 0, "metal_surface_energy_J_per_m2": 1.46, "ceramic_surface_energy_mean_of_both_faces_J_per_m2": 3.15, "first_layer_above_highest_ceramic_atom_angstrom": 2.19, "first_layer_to_nearest_ceramic_atom": {"Ce–B": {"least_angstrom": 2.54, "mean_angstrom": 2.68, "film_atoms": 11, "film_atoms_near_the_least": 11, "near_means_within_angstrom": 0.35}, "Ce–Ti": {"least_angstrom": 2.85, "mean_angstrom": 3.13, "film_atoms": 11, "film_atoms_near_the_least": 7, "near_means_within_angstrom": 0.35}}, "in_the_top_angstrom_of_a_cell_of_the_bare_face": "4 B and 4 Ti", "area_angstrom2": 117.6, "film_principal_strains": [0.0492, -0.0458], "angle_as_laid_between_film_shortest_in_plane_bond_and_face_shortest_repeat_degrees": 43.4, "k_mesh": [6, 1, 1], "crystals": ["TiB is indexed in Pnma, with a = 6.091 Å, b = 3.044 Å, c = 4.550 Å, as DFT relaxed it. It started from the Crystallography Open Database's entry 9008946, which PET-MAD relaxed first."], "structure_relaxed_by_PET_MAD": {"cell_angstrom": [[0.0, 4.55, 0.0], [-25.837, 0.0, 0.0], [0.0, 0.0, 27.407]], "elements": ["B", "B", "B", "B", "B", "B", "Ti", "Ti", "Ti", "Ti", "Ti", "Ti", "Ti", "Ti", "Ti", "Ti", "Ti", "Ti", "B", "B", "B", "B", "B", "B", "B", "B", "B", "B", "B", "B", "Ti", "Ti", "Ti", "Ti", "Ti", "Ti", "Ti", "Ti", "Ti", "Ti", "Ti", "Ti", "B", "B", "B", "B", "B", "B", "B", "B", "B", "B", "B", "B", "Ti", "Ti", "Ti", "Ti", "Ti", "Ti", "Ti", "Ti", "Ti", "Ti", "Ti", "Ti", "B", "B", "B", "B", "B", "B", "B", "B", "B", "B", "B", "B", "Ti", "Ti", "Ti", "Ti", "Ti", "Ti", "Ti", "Ti", "Ti", "Ti", "Ti", "Ti", "B", "B", "B", "B", "B", "B", "Ce", "Ce", "Ce", "Ce", "Ce", "Ce", "Ce", "Ce", "Ce", "Ce", "Ce", "Ce", "Ce", "Ce", "Ce", "Ce", "Ce", "Ce", "Ce", "Ce", "Ce", "Ce", "Ce", "Ce", "Ce", "Ce", "Ce", "Ce", "Ce", "Ce", "Ce", "Ce", "Ce", "Ce", "Ce", "Ce", "Ce", "Ce", "Ce", "Ce", "Ce", "Ce", "Ce", "Ce"], "positions_angstrom": [[-2.519, 1.784, 5.5], [-11.131, 1.784, 5.5], [-19.744, 1.784, 5.5], [-6.825, 0.492, 5.5], [-15.437, 0.492, 5.5], [-24.05, 0.492, 5.5], [-4.529, 0.57, 5.612], [-13.141, 0.57, 5.612], [-21.753, 0.57, 5.612], [-0.222, 1.705, 5.612], [-8.835, 1.705, 5.612], [-17.447, 1.705, 5.612], [-1.956, 3.985, 6.034], [-10.568, 3.985, 6.034], [-19.181, 3.985, 6.034], [-6.262, 2.84, 6.034], [-14.874, 2.84, 6.034], [-23.487, 2.84, 6.034], [-3.867, 2.705, 6.2], [-12.479, 2.705, 6.2], [-21.092, 2.705, 6.2], [-8.173, 4.12, 6.2], [-16.785, 4.12, 6.2], [-25.398, 4.12, 6.2], [-4.717, 1.826, 7.527], [-13.329, 1.826, 7.527], [-21.942, 1.826, 7.527], [-0.411, 0.449, 7.527], [-9.023, 0.449, 7.527], [-17.636, 0.449, 7.527], [-6.681, 0.561, 7.739], [-15.293, 0.561, 7.739], [-23.906, 0.561, 7.739], [-2.375, 1.714, 7.739], [-10.987, 1.714, 7.739], [-19.6, 1.714, 7.739], [-4.078, 3.993, 8.168], [-12.69, 3.993, 8.168], [-21.302, 3.993, 8.168], [-8.384, 2.832, 8.168], [-16.996, 2.832, 8.168], [-25.608, 2.832, 8.168], [-1.742, 4.096, 8.35], [-10.354, 4.096, 8.35], [-18.967, 4.096, 8.35], [-6.048, 2.729, 8.35], [-14.66, 2.729, 8.35], [-23.273, 2.729, 8.35], [-6.861, 1.812, 9.696], [-15.472, 1.821, 9.686], [-24.075, 1.826, 9.708], [-2.551, 0.456, 9.71], [-11.163, 0.446, 9.712], [-19.768, 0.468, 9.703], [-0.212, 0.558, 9.894], [-8.83, 0.539, 9.887], [-17.438, 0.564, 9.89], [-4.524, 1.717, 9.893], [-13.135, 1.706, 9.888], [-21.736, 1.737, 9.889], [-6.225, 3.981, 10.318], [-14.837, 3.991, 10.276], [-23.435, 4.004, 10.324], [-1.912, 2.834, 10.334], [-10.534, 2.816, 10.33], [-19.13, 2.848, 10.334], [-3.883, 4.101, 10.526], [-12.492, 4.088, 10.52], [-21.092, 4.124, 10.519], [-8.199, 2.703, 10.511], [-16.804, 2.734, 10.505], [-25.405, 2.727, 10.524], [-4.732, 0.453, 11.872], [-13.352, 0.413, 11.885], [-21.92, 0.496, 11.861], [-0.4, 1.813, 11.874], [-9.034, 1.778, 11.862], [-17.601, 1.843, 11.881], [-2.372, 0.552, 12.06], [-11.009, 0.514, 12.085], [-19.56, 0.58, 12.036], [-6.683, 1.71, 12.016], [-15.276, 1.71, 11.974], [-23.877, 1.75, 12.051], [-8.412, 3.935, 12.43], [-16.974, 4.021, 12.44], [-25.608, 3.978, 12.45], [-4.1, 2.851, 12.45], [-12.719, 2.791, 12.412], [-21.284, 2.895, 12.442], [-1.727, 2.742, 12.598], [-10.361, 2.694, 12.592], [-18.915, 2.773, 12.618], [-6.066, 4.056, 12.582], [-14.701, 4.012, 12.485], [-23.242, 4.121, 12.583], [-23.656, 3.414, 15.053], [-21.67, 5.533, 14.558], [-19.316, 3.777, 15.057], [-28.111, 3.486, 15.049], [-26.059, 6.025, 14.59], [-32.506, 3.106, 15.011], [-30.611, 5.362, 14.597], [-37.008, 3.097, 15.015], [-34.77, 5.89, 14.58], [-42.976, 1.804, 14.6], [-39.688, 4.865, 14.673], [-23.474, 5.954, 17.111], [-21.129, 3.88, 17.192], [-18.655, 1.951, 17.214], [-28.039, 5.68, 17.055], [-25.778, 3.542, 17.133], [-32.638, 5.594, 17.147], [-30.306, 3.354, 17.148], [-37.566, 4.825, 17.145], [-35.085, 3.023, 17.241], [-42.157, 4.659, 16.868], [-40.028, 2.152, 16.972], [-23.431, 3.836, 19.596], [-21.082, 6.317, 19.596], [-18.733, 4.249, 19.596], [-28.129, 3.422, 19.596], [-25.78, 5.904, 19.596], [-32.826, 3.008, 19.596], [-30.477, 5.49, 19.596], [-37.524, 2.595, 19.596], [-35.175, 5.076, 19.596], [-42.222, 2.181, 19.596], [-39.873, 4.663, 19.596], [-23.431, 6.11, 21.907], [-21.082, 4.042, 21.907], [-18.733, 1.974, 21.907], [-28.129, 5.697, 21.907], [-25.78, 3.629, 21.907], [-32.826, 5.283, 21.907], [-30.477, 3.215, 21.907], [-37.524, 4.87, 21.907], [-35.175, 2.802, 21.907], [-42.222, 4.456, 21.907], [-39.873, 2.388, 21.907]]}, "structure_relaxed_by_DFT": {"cell_angstrom": [[0.0, 4.55, 0.0], [-25.837, 0.0, 0.0], [0.0, 0.0, 27.407]], "elements": ["B", "B", "B", "B", "B", "B", "Ti", "Ti", "Ti", "Ti", "Ti", "Ti", "Ti", "Ti", "Ti", "Ti", "Ti", "Ti", "B", "B", "B", "B", "B", "B", "B", "B", "B", "B", "B", "B", "Ti", "Ti", "Ti", "Ti", "Ti", "Ti", "Ti", "Ti", "Ti", "Ti", "Ti", "Ti", "B", "B", "B", "B", "B", "B", "B", "B", "B", "B", "B", "B", "Ti", "Ti", "Ti", "Ti", "Ti", "Ti", "Ti", "Ti", "Ti", "Ti", "Ti", "Ti", "B", "B", "B", "B", "B", "B", "B", "B", "B", "B", "B", "B", "Ti", "Ti", "Ti", "Ti", "Ti", "Ti", "Ti", "Ti", "Ti", "Ti", "Ti", "Ti", "B", "B", "B", "B", "B", "B", "Ce", "Ce", "Ce", "Ce", "Ce", "Ce", "Ce", "Ce", "Ce", "Ce", "Ce", "Ce", "Ce", "Ce", "Ce", "Ce", "Ce", "Ce", "Ce", "Ce", "Ce", "Ce", "Ce", "Ce", "Ce", "Ce", "Ce", "Ce", "Ce", "Ce", "Ce", "Ce", "Ce", "Ce", "Ce", "Ce", "Ce", "Ce", "Ce", "Ce", "Ce", "Ce", "Ce", "Ce"], "positions_angstrom": [[-2.519, 1.784, 5.5], [-11.131, 1.784, 5.5], [-19.744, 1.784, 5.5], [-6.825, 0.492, 5.5], [-15.437, 0.492, 5.5], [-24.05, 0.492, 5.5], [-4.529, 0.57, 5.612], [-13.141, 0.57, 5.612], [-21.753, 0.57, 5.612], [-0.222, 1.705, 5.612], [-8.835, 1.705, 5.612], [-17.447, 1.705, 5.612], [-1.956, 3.985, 6.034], [-10.568, 3.985, 6.034], [-19.181, 3.985, 6.034], [-6.262, 2.84, 6.034], [-14.874, 2.84, 6.034], [-23.487, 2.84, 6.034], [-3.867, 2.705, 6.2], [-12.479, 2.705, 6.2], [-21.092, 2.705, 6.2], [-8.173, 4.12, 6.2], [-16.785, 4.12, 6.2], [-25.398, 4.12, 6.2], [-4.717, 1.826, 7.527], [-13.329, 1.826, 7.527], [-21.942, 1.826, 7.527], [-0.411, 0.449, 7.527], [-9.023, 0.449, 7.527], [-17.636, 0.449, 7.527], [-6.681, 0.561, 7.739], [-15.293, 0.561, 7.739], [-23.906, 0.561, 7.739], [-2.375, 1.714, 7.739], [-10.987, 1.714, 7.739], [-19.6, 1.714, 7.739], [-4.078, 3.993, 8.168], [-12.69, 3.993, 8.168], [-21.302, 3.993, 8.168], [-8.384, 2.832, 8.168], [-16.996, 2.832, 8.168], [-25.608, 2.832, 8.168], [-1.742, 4.096, 8.35], [-10.354, 4.096, 8.35], [-18.967, 4.096, 8.35], [-6.048, 2.729, 8.35], [-14.66, 2.729, 8.35], [-23.273, 2.729, 8.35], [-6.872, 1.816, 9.687], [-15.484, 1.825, 9.688], [-24.086, 1.831, 9.703], [-2.56, 0.451, 9.708], [-11.18, 0.44, 9.706], [-19.78, 0.467, 9.696], [-0.23, 0.558, 9.888], [-8.853, 0.542, 9.882], [-17.457, 0.568, 9.887], [-4.543, 1.714, 9.893], [-13.156, 1.704, 9.896], [-21.755, 1.746, 9.882], [-6.246, 3.99, 10.311], [-14.857, 3.996, 10.3], [-23.458, 4.016, 10.324], [-1.932, 2.824, 10.333], [-10.56, 2.81, 10.325], [-19.151, 2.85, 10.336], [-3.892, 4.101, 10.526], [-12.513, 4.083, 10.528], [-21.111, 4.138, 10.515], [-8.21, 2.704, 10.504], [-16.818, 2.733, 10.508], [-25.416, 2.722, 10.523], [-4.734, 0.443, 11.869], [-13.352, 0.423, 11.892], [-21.926, 0.51, 11.849], [-0.401, 1.811, 11.867], [-9.034, 1.79, 11.853], [-17.615, 1.841, 11.869], [-2.376, 0.541, 12.061], [-11.004, 0.512, 12.058], [-19.575, 0.576, 12.035], [-6.683, 1.709, 11.994], [-15.287, 1.73, 11.986], [-23.887, 1.763, 12.06], [-8.397, 3.956, 12.409], [-16.99, 4.029, 12.441], [-25.601, 3.983, 12.43], [-4.091, 2.835, 12.438], [-12.707, 2.786, 12.436], [-21.293, 2.894, 12.424], [-1.726, 2.742, 12.582], [-10.354, 2.728, 12.574], [-18.947, 2.759, 12.619], [-6.069, 4.034, 12.555], [-14.718, 4.042, 12.534], [-23.254, 4.141, 12.568], [-23.525, 3.523, 15.057], [-21.529, 5.565, 14.548], [-19.146, 3.835, 15.062], [-28.067, 3.371, 15.048], [-26.061, 6.023, 14.619], [-32.428, 3.044, 14.992], [-30.66, 5.341, 14.63], [-36.936, 3.087, 15.03], [-34.729, 5.885, 14.578], [-42.917, 1.813, 14.586], [-39.449, 4.723, 14.722], [-23.427, 6.046, 17.224], [-21.031, 3.874, 17.291], [-18.814, 1.902, 17.309], [-28.006, 5.766, 17.283], [-25.672, 3.654, 17.285], [-32.65, 5.393, 17.363], [-30.252, 3.295, 17.28], [-37.569, 4.766, 17.222], [-35.119, 2.884, 17.353], [-42.221, 4.298, 17.161], [-39.997, 2.207, 17.168], [-23.398, 3.793, 19.586], [-21.049, 6.275, 19.586], [-18.7, 4.206, 19.586], [-28.095, 3.379, 19.586], [-25.746, 5.861, 19.586], [-32.793, 2.966, 19.586], [-30.444, 5.447, 19.586], [-37.49, 2.552, 19.586], [-35.142, 5.034, 19.586], [-42.188, 2.138, 19.586], [-39.839, 4.62, 19.586], [-23.398, 6.068, 21.896], [-21.049, 4.0, 21.896], [-18.7, 1.931, 21.896], [-28.095, 5.654, 21.896], [-25.746, 3.586, 21.896], [-32.793, 5.24, 21.896], [-30.444, 3.172, 21.896], [-37.49, 4.827, 21.896], [-35.142, 2.759, 21.896], [-42.188, 4.413, 21.896], [-39.839, 2.345, 21.896]]}, "work_of_adhesion_is_capped": "The calculated work to part is larger than the metal's own work of cohesion, so the work of adhesion is the latter. The work to part is the interface's, and a margin of under about 0.1 J/m² doesn't settle which would break first.", "notes_on_the_results": {"warnings": ["The first layer's atoms have moved sideways against one another by 0.6 Å in rms, so that layer has turned or rearranged under the rest of the film, and the results are for that structure. In PET-MAD this placing takes 2.71 J/m² to part, against a median of 2.71 for all 16."]}, "run_times": ["search of a film's placings with PET-MAD (140 atoms): 108 s on 16 vCPUs (AMD EPYC).", "r²SCAN+rVV10 relaxation of a slab, 10 runs (44 to 140 atoms): 3,268 to 7,412 s each on 16 vCPUs (AMD EPYC, Intel Xeon).", "r²SCAN+rVV10 relaxation of a slab, 2 runs (96 atoms): 95 to 127 s each on 16 vCPUs (AMD EPYC, Intel Xeon)."]}